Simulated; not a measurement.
{"formula": "CdSb2S3Br2", "space_group": "C2/m", "property": "Mössbauer parameters", "of": {"nucleus": "121Sb"}, "method": {"name": "r²SCAN+rVV10", "program": "dft", "known_error": "In our tests its isomer shifts missed 16 measured ones by 0.5 mm/s on average, and its quadrupole couplings missed 83 measured ones of various elements, three of them Sb's, by 10% in the median."}, "notes": ["The parameters are for atoms at rest. Velocities are for the γ ray of 37.13 keV. The coupling is eQVzz, for the ground level's tabulated quadrupole moment Q of −543 mb (Stone, IAEA, INDC(NDS)-0833, 2021). A site's number counts its element's sites in the structure's order.", "The isomer shift is against InSb, from the density at the nucleus by a straight line that is fitted to the measured shifts of 16 sites. In our tests that line put InSb itself at +0.47 mm/s, and not at zero. How well it ranks similar crystals hasn't been tested.", "Spin–orbit coupling is left out, which can move the gradients at and beside Sb. In our tests it moved some heavy elements' by next to nothing, and Bi's in Bi₂Se₃ by over half.", "The remaining notes are on the crystal's structure and ground state.", "The gap in r²SCAN+rVV10 is typically 20 to 30% too narrow, by our tests."], "structure": {"cell": {"a": 20.582, "b": 3.902, "c": 12.102, "beta": 119.48}, "sites": [["Cd", "4i", 0.1477, 0, 0.4405], ["Sb", "4i", 0.2058, 0, 0.0905], ["Sb", "4i", 0.452, 0, 0.212], ["S", "4i", 0.0332, 0, 0.2111], ["S", "4i", 0.1824, 0, 0.871], ["S", "4i", 0.3961, 0, 0.9778], ["Br", "4i", 0.289, 0, 0.6528], ["Br", "4i", 0.3985, 0, 0.4586]], "relaxed_in": "r²SCAN+rVV10", "starting_structure": "a calculated one from the Open Quantum Materials Database"}, "values": {"sites": {"Sb1": {"isomer_shift_mm_per_s": -6.45, "quadrupole_coupling_mm_per_s": 9.72, "Vzz_1e21_V_per_m2": -22.2, "asymmetry": 0.08, "Vzz_axis": "at 13° to its shortest bond (to S)"}, "Sb2": {"isomer_shift_mm_per_s": -5.81, "quadrupole_coupling_mm_per_s": 9.21, "Vzz_1e21_V_per_m2": -21.0, "asymmetry": 0.2, "Vzz_axis": "at 33° to its shortest bond (to S)"}}, "mean_isomer_shift_mm_per_s": -6.13}, "ground_state": {"method": "r²SCAN+rVV10", "program": "dft", "energy_above_hull_meV_per_atom": 6, "magnetic_order": "none"}, "notes_on_the_results": {"notes": ["By Löwdin's projections, Sb1's valence shell holds 1.88 s and 2.34 p electrons, of which the p orbital along the axis of Vzz holds 0.87 electrons, and the two across it 0.74 each on average; Sb2's valence shell holds 1.87 s and 2.36 p electrons, of which the p orbital along the axis of Vzz holds 0.89 electrons, and the two across it 0.73 each on average. These counts move charge from anions to cations, so they compare only between sites with like neighbours, and to about 0.03 electron. In our tests an imbalance of under 0.2 electron followed the gradient poorly. In a few test crystals an s electron was worth about −19 mm/s of shift, and a p electron +1."]}, "run_times": {"this_property": ["r²SCAN+rVV10 single point with electric field gradients (16 atoms, 90 k-points): 9 s on 16 vCPUs (AMD EPYC).", "r²SCAN+rVV10 single point (16 atoms, 90 k-points): 11 s on 16 vCPUs (AMD EPYC).", "Together these used 5.3 vCPU-minutes."]}}